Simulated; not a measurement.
{"material": "amorphous In₇₃W₁₇Al₁₀ oxide", "nominal_atomic_percent": {"Al": 3.63, "In": 26.5, "O": 63.7, "W": 6.17}, "how_its_cells_were_made": "The learned potential PET-MAD-S 1.6 cooled 6 melts of about 100 atoms (starting temperature 3000 to 3400 K) at 65 to 75 K/ps, with its pressure corrected to DFT's, to 45% of their starting temperature, and then to 300 K in a few ps. VASP, in r²SCAN+rVV10 without spin, then relaxed each glass's atoms and volume at 0 K. Springs kept the hot anions from pairing. So fast a quench leaves more disorder than a real glass has, and the composition may really crystallise or unmix.", "cell": "Number 5 of 5. One cell's values scatter about the glass's.", "atoms_in_the_cell": {"Al": 4, "In": 26, "O": 63, "W": 6}, "structure": {"method": "A learned potential's quench, last relaxed in r²SCAN+rVV10 by our DFT code.", "cubic_cell_side_angstrom": 10.952, "positions_angstrom": {"Al": [[4.97, 10.83, 8.99], [4.68, 5.92, 9.97], [7.57, 7.18, 9.13], [3.32, 8.69, 10.56]], "In": [[8.26, 10.14, 9.02], [9.0, 2.61, 3.31], [0.83, 0.41, 4.14], [9.25, 10.86, 5.82], [5.45, 9.71, 6.25], [8.05, 7.33, 5.76], [6.51, 0.38, 3.51], [1.95, 9.98, 7.62], [3.39, 2.76, 9.68], [1.65, 7.72, 2.54], [9.68, 6.12, 2.18], [1.22, 4.46, 4.31], [3.69, 1.55, 5.99], [6.0, 4.63, 7.72], [6.44, 7.56, 3.09], [7.12, 1.65, 6.96], [3.8, 9.87, 2.78], [5.96, 4.15, 4.78], [0.39, 9.13, 10.78], [9.11, 4.26, 6.19], [0.35, 7.6, 5.25], [9.47, 9.22, 3.06], [6.49, 9.44, 0.61], [10.25, 7.48, 8.16], [6.27, 1.72, 0.48], [9.11, 4.01, 9.56]], "O": [[8.1, 8.11, 7.7], [0.64, 0.79, 8.2], [6.39, 10.57, 7.97], [10.51, 8.04, 1.52], [4.99, 1.45, 9.72], [7.17, 0.05, 5.44], [7.7, 8.44, 10.29], [2.44, 0.76, 2.8], [9.97, 6.29, 6.38], [8.91, 6.01, 9.18], [2.6, 2.41, 7.76], [8.49, 7.16, 3.64], [2.27, 6.12, 5.28], [1.96, 4.35, 9.84], [10.03, 2.36, 10.36], [2.1, 5.99, 1.4], [1.93, 0.33, 5.9], [7.57, 6.51, 1.33], [8.83, 0.71, 7.67], [7.43, 9.56, 2.61], [7.26, 3.63, 10.8], [4.5, 2.56, 3.96], [4.8, 9.53, 10.16], [6.03, 6.43, 8.93], [10.16, 9.34, 9.14], [4.92, 0.59, 1.96], [9.7, 0.33, 3.68], [10.91, 2.36, 2.18], [4.63, 5.42, 6.26], [2.46, 9.06, 1.17], [0.68, 7.11, 9.81], [6.09, 8.03, 5.17], [7.26, 5.35, 6.03], [3.32, 8.07, 3.87], [3.93, 10.81, 7.54], [5.08, 6.05, 3.89], [0.9, 8.32, 7.05], [1.93, 1.85, 0.11], [10.17, 3.98, 4.43], [7.75, 2.83, 5.07], [0.72, 9.22, 3.77], [10.76, 10.89, 0.82], [8.69, 4.32, 2.0], [7.46, 1.68, 2.25], [5.1, 8.49, 1.8], [2.33, 3.53, 2.72], [5.36, 5.5, 0.58], [3.3, 6.95, 10.2], [6.21, 4.07, 2.69], [9.49, 8.9, 5.29], [10.63, 1.54, 5.72], [0.39, 6.31, 3.52], [3.92, 8.12, 6.55], [7.35, 0.16, 10.67], [10.71, 3.5, 7.67], [10.7, 5.08, 0.32], [5.39, 2.74, 6.54], [4.63, 10.8, 4.61], [4.33, 2.89, 0.96], [1.88, 2.86, 5.47], [2.11, 9.56, 9.63], [7.85, 3.5, 7.94], [4.55, 4.37, 9.17]], "W": [[6.9, 4.8, 1.25], [0.83, 2.15, 7.07], [3.55, 2.27, 2.46], [1.36, 5.73, 10.76], [3.97, 6.84, 5.28], [0.22, 1.65, 0.58]]}}, "density": {"method": "The volume that VASP's r²SCAN+rVV10 gave after the learned potential's quench.", "known_error": "It was 4% from the measured density (root mean square) in 45 oxide glasses and dense films.", "g_per_cm3": 6.58}, "thermal_conductivity": {"method": "Calculated by the harmonic theory of Allen and Feldman, in r²SCAN+rVV10 without spin, by our plane-wave PAW DFT code. That relaxed the cell's atoms again at its volume, to 0.003 eV/Å, and found its force constants by perturbation theory, at 500 eV and Γ. They were interpolated to 4×4×4 wavevectors, with the long-ranged forces of the Born charges. A mode's diffusivity sums its couplings to the others by the heat flux, and we gave that sum's delta function a Gaussian's standard deviation of 1.1 meV, which is four spacings of the lower half of the modes. The modes have Bose–Einstein statistics, and the structure is frozen at every temperature. Anharmonicity, the long free paths of sound waves, any electrons' heat and a film's interfaces are left out.", "known_error": "It usually reads low, and it failed its check on films. For about 55 bulk oxide glasses at room temperature, it gave a median 0.8 of the measured value, and 0.65 to 1.1 for eight in ten. About a quarter of those were measured as diffusivities, which we multiplied by our own heat capacities. For 19 oxide and nitride films the median was 0.8 too, but that range was 0.5 to 1.6, and it predicted the changes between one laboratory's films no better than assuming none. In–Zn and In–Ga–Zn oxides read 0.45 to 0.75, and no oxide of Hf or Zr could be checked. Other temperatures are nearly unchecked, and the cold values can be much lower still, as Si₃N₄'s was at 100 K.", "at_300_k_w_per_m_k": 0.689, "along_x_y_and_z_at_300_k_w_per_m_k": [0.727, 0.686, 0.655], "by_temperature_w_per_m_k": {"100 K": 0.388, "150 K": 0.512, "200 K": 0.594, "250 K": 0.65, "300 K": 0.689, "400 K": 0.737, "500 K": 0.763, "600 K": 0.779}}, "dielectric_response": {"method": "Perturbation theory in r²SCAN+rVV10 by our DFT code, on a shifted 2×2×2 mesh, with the ions' part from the harmonic modes at Γ. One soft mode can dominate that part in a cell.", "known_error": "These weren't themselves checked against measurements. In 356 oxide cells both constants were a median 2% above those of a method in VASP, whose static constant erred by about 25% against measured oxides. That one was 1.6 to 1.8 times too high for five of nine films with much La or Zr, and only 0.4 to 0.6 of the four highest measured constants, those of Nb₂O₅, SrTa₂O₆, LaLuO₃ and a bismuth borate.", "electronic_dielectric_constant": 4.11, "static_dielectric_constant": 14.9, "mean_born_charges_e": {"Al": 2.8, "In": 3.37, "O": -2.06, "W": 5.18}}, "notes_on_the_results": {"remarks": ["One melt gave no relaxation. The relaxation stalled."]}, "run_times": ["r²SCAN+rVV10 relaxation, perturbation theory with a field and Allen–Feldman sums in our DFT code (99 atoms): 660 s on 16 vCPUs (AMD EPYC)."]}